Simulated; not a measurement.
{"formula": "Au5Sn", "space_group": "R32", "property": "electron–phonon coupling and superconductivity", "method": {"name": "Harmonic phonons and their coupling to the electrons by linear response in PBEsol, with spin–orbit coupling, and then the isotropic Eliashberg equations, with an assumed μ* of 0.13, the conventional value (arXiv:cond-mat/9604124), which we take at the phonons' root mean square energy", "program": "dft", "known_error": "In our tests on 11 heavy superconductors it gave 0.4 to 3.4 times the measured transition temperatures, and typically 0.8 times."}, "notes": ["The mesh of phonons stands for a supercell 13 Å wide. The electrons' smearing of 0.4 eV, with which the phonons were calculated, can hide a weak charge-density wave. For the sums over the Fermi surface, the phonons and their coupling were interpolated onto a much denser mesh.", "Our own script gets the gap at 0 K, which is Δ and not 2Δ, from the isotropic transition by Mitrović's fit, the coherence length from that gap, and the penetration depth from λ and the plasma energy, as means over directions for a crystal without defects.", "It's in PBEsol since we don't run r²SCAN's linear response with spin–orbit coupling."], "caution": "Some of these results are doubtful; see the notes after them.", "structure": {"cell": {"a": 5.133, "c": 14.511}, "sites": [["Au", "6c", 0, 0, 0.1698], ["Au", "9d", 0.6716, 0, 0], ["Sn", "3b", 0, 0, 0.5]], "relaxed_in": "r²SCAN", "starting_structure": "a measured one from the Crystallography Open Database"}, "values": {"electron_phonon_coupling_lambda": 0.47, "lambda_by_the_element_that_moves": {"Au": 0.42, "Sn": 0.06}, "three_lowest_branches_share_of_lambda_percent": 37, "most_strongly_coupled_share_of_the_zone_that_gives_half_of_lambda_percent": 44, "superconducting_temperature_K": 0.36, "superconducting_temperature_at_other_mu_star_K": {"0.10": 0.66, "0.16": 0.17}, "superconducting_temperature_anisotropic_K": 0.38, "superconducting_temperature_by_mcmillans_formula_K": 0.42, "superconducting_temperature_by_allen_and_dynes_formula_K": 0.43, "superconducting_gap_meV": 0.055, "london_penetration_depth_nm": 40, "coherence_length_nm": 2300, "sommerfeld_coefficient_with_phonon_enhancement_mJ_per_K2_per_mol_of_formula_units": 6.4, "states_of_both_spins_at_fermi_level_per_eV_per_atom": 0.31, "plasma_energy_eV": 6.0, "root_mean_square_fermi_speed_1e6_m_per_s": 0.89, "coupling_weighted_logarithmic_mean_phonon_energy_meV": 6.5, "coupling_weighted_root_mean_square_phonon_energy_meV": 8.4, "lambda_times_mean_square_phonon_energy_meV2": 33, "phonon_energy_below_which_half_of_lambda_lies_meV": 6.3, "highest_phonon_energy_meV": 18}, "measured": ["Measured: superconducting temperature 1.1 K."], "ground_state": {"method": "r²SCAN", "program": "dft", "energy_above_hull_meV_per_atom": 36, "magnetic_order": "none"}, "notes_on_the_results": {"notes": ["The values aren't for the structure given, but for the one to which it relaxes again in PBEsol without spin–orbit coupling, where its volume is 2.9% smaller.", "The anisotropic transition temperature is from equations that let the gap vary over the Fermi surface, and follow the density of states away from the Fermi level. At a quarter of that temperature, the middle 90% of the states at the Fermi level have gaps of 0.047 to 0.069 meV, a spread of 40% of their mean. With a transition under 1 K, that spread is unsure, and isn't among the values.", "With an eighth of the points on the mesh for the Fermi surface, λ comes out within 1%, and the transition within 0.1 K. The full mesh's density of states is within 3% of the converged one. The phonons' own mesh wasn't refined. At q = (0, 0, 1.5) and q = (0.5, 0, 0.5) in the reciprocal axes of the cell that is given, where a distortion would double the primitive cell, the phonons are merely interpolated, so an instability there could be missed."]}, "run_times": {"this_property": ["PBEsol single point, 2 runs (6 atoms): 6 s (108 k-points) and 14 s (800 k-points) on 4 vCPUs (AMD EPYC).", "PBEsol relaxation (6 atoms, 432 k-points, 6 steps): 16 s on 4 vCPUs (AMD EPYC).", "PBEsol+SOC DFPT electron–phonon coupling with its ground state, Boltzmann resistivity and Eliashberg equations (6 atoms, 432 k-points, 16-point q-mesh, 8,192-point fine k- and q-mesh): 2.0 h on 60 vCPUs (Intel Xeon).", "Together these used 118 vCPU-hours."]}}